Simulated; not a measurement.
{"formula": "C15H12Br2N2O3", "space_group": "Cc", "property": "point defect", "of": {"defect": "N vacancy", "site": ["N", "4a", 0.3088, 0.0072, 0.397]}, "method": {"name": "r²SCAN+rVV10 supercell at one k-point, searched from several starting structures in PBEsol, corrected for its size, and set against HSE06's band edges", "program": "VASP 6.6.1, with our DFT code for the band edges and the permittivity, and pydefect 0.10.1 for the correction", "known_error": "Seven anion vacancies' levels were 0.6 eV from measured ones on average; formation energies were 0.5 eV off for Schottky and Frenkel pairs, nearly all in halides, and a like calculation of neutral oxygen vacancies was 0.8 eV off."}, "notes": ["Charges from +3 to −1 were calculated, in a supercell of 136 atoms whose images lie 10.4 Å apart. There, at one mean-value k-point, away from Γ, VASP relaxed 15 defect structures with PBEsol, and then, with r²SCAN+rVV10, the best at each charge that the defect held. A relaxation stops, often at its first step in the second functional, once it is predicted to gain under 4 meV more in the first or 8 meV in the second, and that gain is counted. One that runs out of steps may have up to 50 meV left. The size correction (after Kumagai and Oba) uses a static permittivity of 3.3 to 4.9 by axis. Of two sites it is on the one that is lowest at a charge of +1, by 1.40 eV in PBEsol. Its other charges were started only there, and on another site its levels may differ.", "Only the nearest neighbours are listed, so longer bonds may be left out.", "The remaining notes are on the crystal's structure and ground state.", "In a crystal of molecules, the gap in r²SCAN+rVV10 was typically 35 to 45% narrower than by G₀W₀ in our tests."], "caution": "Some of these results are doubtful; see the notes after them.", "values": {"stable_charges": null, "transition_levels": null, "formation_energy_with_fermi_level_at_valence_band_top_eV": null, "formation_energy_with_fermi_level_in_mid_gap_eV": null}, "structure": {"cell": {"a": 10.434, "b": 12.882, "c": 10.793, "beta": 94.83}, "sites": [["C", "4a", 0, 0.0243, 0], ["C", "4a", 0.0058, 0.1066, 0.0832], ["C", "4a", 0.0199, 0.2746, 0.2472], ["C", "4a", 0.1499, 0.3526, 0.8026], ["C", "4a", 0.159, 0.2643, 0.7308], ["C", "4a", 0.1933, 0.3483, 0.928], ["C", "4a", 0.2112, 0.1715, 0.7798], ["C", "4a", 0.2455, 0.2587, 0.981], ["C", "4a", 0.2547, 0.1694, 0.9079], ["C", "4a", 0.3034, 0.0744, 0.9658], ["C", "4a", 0.3543, 0.1817, 0.3686], ["C", "4a", 0.3984, 0.3662, 0.3418], ["C", "4a", 0.4019, 0.2815, 0.4232], ["C", "4a", 0.4452, 0.4626, 0.3792], ["C", "4a", 0.4552, 0.297, 0.5466], ["H", "4a", 0.0137, 0.3508, 0.2901], ["H", "4a", 0.0397, 0.0499, 0.531], ["H", "4a", 0.0529, 0.0959, 0.1754], ["H", "4a", 0.1205, 0.2526, 0.2431], ["H", "4a", 0.1064, 0.4226, 0.7625], ["H", "4a", 0.2531, 0.0299, 0.7626], ["H", "4a", 0.2774, 0.2542, 0.079], ["H", "4a", 0.3309, 0.0746, 0.0657], ["H", "4a", 0.3582, 0.3538, 0.2472], ["H", "4a", 0.3728, 0.1059, 0.5396], ["H", "4a", 0.4383, 0.4732, 0.8143], ["H", "4a", 0.4701, 0.2827, 0.8007], ["O", "4a", 0.2174, 0.0884, 0.7067], ["O", "4a", 0.3208, 0.1724, 0.2569], ["O", "4a", 0.4569, 0.2148, 0.6253], ["N", "4a", 0.3088, 0.0072, 0.397], ["N", "4a", 0.349, 0.0981, 0.4467], ["Br", "4a", 0.0904, 0.2657, 0.5631], ["Br", "4a", 0.1716, 0.4679, 0.027]], "relaxed_in": "r²SCAN+rVV10", "starting_structure": "a measured one from the Crystallography Open Database"}, "ground_state": {"method": "r²SCAN+rVV10", "program": "our DFT code", "energy_above_hull_meV_per_atom": 325, "magnetic_order": "none"}, "notes_on_the_results": {"notes": ["The band edges are HSE06's, by our DFT code, 3.2 eV apart. Aligned by the mean electrostatic potential, HSE06's valence-band top lies 0.37 eV below r²SCAN+rVV10's, and its conduction-band bottom 0.36 eV above r²SCAN+rVV10's, whose gap is 2.45 eV with the supercell's settings. Unless it is said below, a deep level stays put while those edges move, so its depth changes by that edge's shift.", "The defect's levels aren't settled, since at a charge of +3 the whole cell rearranged. Started from the same rearrangement, the perfect supercell gains nothing that matters in PBEsol, so the rearrangement is the defect's own, and reaches too far for this cell.", "The study goes on without counting those runs of the defect, so none of the numbers below is settled. That leaves no calculated state at a charge of +3, though one there may be stable. It may lie far lower, so any formation energy below may be far too high, and any charge beyond those that were calculated is a guess. The perfect crystal itself may gain by the distortion that one of the defect's states sets off. As the Fermi level rises through the gap, the defect's charge goes from +1 to 0, then −1. (+1/0) lies 0.97 eV above the valence-band top and 2.21 eV below the conduction-band bottom. (0/−1) lies 2.94 eV above the valence-band top and 0.25 eV below the conduction-band bottom.", "At a charge of +1, one H atom nearby moves 1.1 Å towards the site, and then has 1 C at 1.08 Å, while 3 other H atoms move 0.7 to 1.1 Å, and one C and one N have formed a bond of 1.34 Å. At a charge of 0, with one unpaired electron, one H atom nearby moves 1.1 Å towards the site, and then has 1 C at 1.08 Å, while 3 other H atoms move 0.6 to 1.0 Å, and one C and one N have formed a bond of 1.37 Å. At a charge of −1, one H atom nearby moves 1.0 Å towards the site, and then has 1 C at 1.09 Å, while 3 other H atoms move 0.5 to 1.0 Å, and one C and one N have formed a bond of 1.38 Å.", "Formation energy, not settled: −0.35 eV with the Fermi level in mid-gap (−1.32 eV at the valence-band top and −0.59 eV at the conduction-band bottom), with a chemical potential, counted from the element at 0 K, of −0.73 eV for N, in equilibrium with elemental C, solid CO₂ from the Materials Project, solid H₂O from the Materials Project, solid NH₄Br from the Materials Project and solid (H₃O)Br·3H₂O from the Materials Project. By these energies the crystal can't form from Br₂, H₂, N₂ and O₂ at 1000 K and 1 bar (−1.08 eV for Br, −0.71 eV for H, −1.03 eV for N and −1.10 eV for O), so, of the growths that its competing phases allow, the one that needs the least of those gases is taken, whether or not it is the best. Under the conditions that favour it least, it costs 0.12 eV more. Where the energy is below zero, the defect would form until it had moved the Fermi level. These energies put the crystal 325 meV per atom above its competing phases of other formulas, so it is taken as level with them, which narrows the chemical potentials' range or fixes them.", "At a charge of +1 the defect can capture an electron from the conduction-band bottom, which frees 2.21 eV. Its luminescence isn't settled, since its levels aren't, so these numbers are only for information. The atoms then move, by 2.0 amu^½ Å in mass-weighted distance, and give 0.27 eV to phonons, so the emission peaks at 1.94 eV. Of that relaxation, 0.09 eV is the correction for the cell's size, mostly for the ions' polarisation beyond it. The motion and its forces are only those within the cell. By the forces that set off that motion, the phonons' mean energy is 137 meV, and so the Huang–Rhys factor is 2.0. That makes the band 0.45 eV wide at half its height in the cold, and 0.46 eV at 300 K. The two states' parabolas cross 3.5 eV up, which is the classical barrier to capture without light. Any error in HSE06's gap passes into these energies.", "At a charge of +3 at least one starting structure didn't settle, or rearranged the whole cell, and is left out.", "The remaining notes are on the crystal's structure and ground state.", "Its volume ends 6% smaller than in the measured structure from which it began. The calculation leaves out thermal and zero-point expansion."]}, "run_times": {"this_property": ["Our DFT code, r²SCAN single point, 2 runs (68 atoms): 25 s (18 k-points) and 53 s (63 k-points) on 16 vCPUs (Intel Xeon).", "Our DFT code, r²SCAN single point with band energies, 3 runs (68 atoms): from 22 s (18 k-points, bands at 12 k-points) to 48 s (18 k-points, bands at 52 k-points) on 16 vCPUs (Intel Xeon), summing to 98 s.", "Our DFT code, HSE06 single point with band energies (68 atoms, 18 k-points, bands at 1 k-point): 4.3 min on 32 vCPUs (Intel Xeon).", "Our DFT code, r²SCAN DFPT Γ-point phonons, permittivity and Born charges with their ground state (68 atoms, 30 k-points, further k-points of its own for the field's response): 17 min on 16 vCPUs (Intel Xeon).", "pydefect, finite-size charge corrections, 15 runs: 2 to 3 s each on 4 vCPUs (AMD EPYC), summing to 39 s.", "Its runs, timed or not, include those on the perfect crystal, and any on an element, but not those behind its hull of competing phases."]}}